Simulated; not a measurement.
{"formula": "Ni2CoAl", "space_group": "F-43m", "property": "optical response and colour of a metal", "method": {"name": "r²SCAN", "program": "dft", "known_error": "In our tests on 21 metals, its reflectance near 633 nm missed the measured one by 4 percentage points in the median, but by 19 to 28 in copper, TiN and AuAl₂, and in an earlier test by 38 in VN."}, "notes": ["The spectrum is that of independent particles, without local fields or spin–orbit coupling. The free electrons' damping isn't calculated, but taken as 0.1 eV. The transitions between bands are smeared by 0.1 eV, and their lifetimes, which would smooth peaks and dips, are left out.", "A reflectance is a flat surface's at normal incidence, and the colour is that of its mirror reflection in daylight. They and ε are means over polarisations. The film is free-standing and has that mean ε, and the sunlight is AM1.5G. The sphere is far smaller than the wavelength, and a value for a range is a mean over photon energy.", "These are the figures of the magnetic order that is given, and can change much with that order. The plasma energy and colour can be far off if the moments are false.", "The lowest plasmon is taken as the first energy at which ε₁ rises through zero with an ε₂ under 2, or under 5 if that zero is sharp. The strongest peak of energy loss can lie far higher. Over 8 eV ε₁ often grazes zero, so the plasmon can be many eV wide, and another zero could have counted. Its energy hasn't been tested against measurement.", "The remaining notes are on the crystal's structure and ground state.", "r²SCAN puts the magnetic metals Cr, Fe and Co too low in energy beside many of their compounds, so one that has been made can seem unstable, most of all where that element is among its competing phases.", "r²SCAN can give a metal moments that are too large, or that the real one lacks, and can choose the wrong order."], "caution": "The crystal's structure or ground state is in some doubt; see the notes after the results.", "structure": {"cell": {"a": 5.648}, "sites": [["Ni", "4a", 0, 0, 0], ["Ni", "4c", 0.25, 0.25, 0.25], ["Co", "4b", 0.5, 0.5, 0.5], ["Al", "4d", 0.75, 0.75, 0.75]], "relaxed_in": "r²SCAN", "starting_structure": "a calculated one from the Alexandria database"}, "values": {"unscreened_plasma_energy_of_free_electrons_eV": 6.54, "lowest_plasmon_eV": 16.37, "interband_onset_eV": null, "reflectance_percent": {"450 nm": 53, "550 nm": 54, "633 nm": 66, "650 nm": 67}, "permittivity_at_633_nm": {"ε1": -11, "ε2": 16}, "interband_ε2": {"0.5 eV": 15, "0.75 eV": 8.4, "1 eV": 16, "1.25 eV": 17, "1.5 eV": 21, "2 eV": 14, "3 eV": 9.9, "5 eV": 6.2}, "plasmonic_quality_−ε1/ε2_at_633_nm": 0.69, "colour_CIELAB": {"L*": 80, "a*": 5, "b*": 4, "C*": 6}, "sunlight_absorbed_by_an_opaque_piece_percent": 35, "daylight_through_a_10_nm_film_percent": 31, "absorption_of_a_small_sphere_in_water_um2_per_um3": {"400 to 700 nm": 21, "700 to 1350 nm": 5.7}, "mean_interband_ε2_from_800_to_2500_nm": 14}, "ground_state": {"method": "r²SCAN", "program": "dft", "energy_above_hull_meV_per_atom": 111, "magnetic_order": "ferromagnetic"}, "notes_on_the_results": {"notes": ["The mean ε₁ first rises through zero at 4.00 eV, but with an ε₂ of 5.6 that is too damped to count as a plasmon. The lowest zero that is sharp, or has little loss, is the plasmon at 16.37 eV.", "Up to 8 eV, the mean ε₂ of the transitions between bands has local peaks of 26 at 1.7 eV and 7.6 at 6.0 eV. It is already over 1 at 0.3 eV, the lowest energy that is looked at, so no onset is given. A clear window, in which it stays under 1 just above the plasmon, is looked for only where the plasmon lies under 5 eV.", "Between 0.5 and 5 eV, a small sphere of it in water absorbs with its most prominent peak at 3.76 eV, where its cross-section for each volume is 59 μm² per μm³ and ε is −1.4 + 6.1i. The sphere's plasmon needs ε₁ near −3.5 and a small ε₂.", "The remaining notes are on the crystal's structure and ground state.", "The crystal's relaxation moved far from the starting structure.", "The crystal's relaxation began in space group I-4m2 with 4 atoms in the primitive cell, and ended within 0.03 Å of the higher symmetry of space group F-43m.", "Another structure of this formula, one built by analogy with a form of Ni₂MnAl, in space group Fm-3m, lies 11 meV per atom below the crystal."]}, "run_times": {"this_property": ["r²SCAN single point with independent-particle optics (4 atoms, 4,608 k-points, 2,304-point k-mesh for the optics, 62 bands, k·p interpolation between the k-points, spin-polarised): 2.5 min on 4 vCPUs (Intel Xeon)."]}}